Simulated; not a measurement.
{"formula": "Mg2GaPN4", "space_group": "Pmn2_1", "property": "second-order optical susceptibility", "method": {"name": "r²SCAN perturbation theory to third order, for the electrons at low frequency with the ions held", "program": "The DFT code, with our own scripts for the figures over directions", "known_error": "In our tests on 17 crystals with gaps over 1.5 eV in r²SCAN, a main entry was typically 15% from the one measured with infrared light and at worst 3 times it, in NaNO₂, and small entries were far rougher."}, "notes": ["The response has local fields but no excitons, and keeps r²SCAN's own gap, which is about 3.1 eV on its k-mesh, though a mesh can miss the band edges.", "d is half of χ⁽²⁾, in Voigt's notation with x, y and z along a, b and c. Symmetry, and Kleinman's at low frequency, gives the entries that aren't listed, and all change sign in the inverted crystal.", "A powder's d is Kurtz and Perry's root mean square over orientations, which ignores phase matching. The largest d is a size, without its sign.", "Miller's ratio is the powder's d over the cube of the mean linear susceptibility.", "The remaining notes are on the crystal's structure and ground state.", "The gap in r²SCAN is typically 20 to 30% too narrow, by our tests."], "structure": {"cell": {"a": 6.144, "b": 5.633, "c": 5.075}, "sites": [["Mg", "4b", 0.2479, 0.171, 0], ["Ga", "2a", 0, 0.3542, 0.4933], ["P", "2a", 0, 0.6644, 0.9904], ["N", "2a", 0, 0.3924, 0.1112], ["N", "2a", 0, 0.6553, 0.667], ["N", "4b", 0.2226, 0.8126, 0.089]], "relaxed_in": "r²SCAN", "starting_structure": "a calculated one from the Alexandria database"}, "values": {"powder_d_pm_per_V": 1.25, "largest_d_with_pump_and_harmonic_polarised_alike_pm_per_V": 1.79, "light_polarised_for_that_d": "along c", "d_pm_per_V": {"d33": -1.79, "d32": 1.65, "d31": 0.71}, "refractive_indices_for_light_polarised": {"along a": 2.146, "along b": 2.026, "along c": 2.09}, "miller_ratio_pm_per_V": 0.033}, "ground_state": {"method": "r²SCAN", "program": "dft", "energy_above_hull_meV_per_atom": 34, "magnetic_order": "none"}, "run_times": {"this_property": ["r²SCAN DFPT Raman tensors and χ⁽²⁾ with their ground state (16 atoms, 3×3×3 k-mesh, 180-point k-mesh for the density and further k-points of its own for the field's response): 3.0 min on 16 vCPUs (AMD EPYC)."]}}